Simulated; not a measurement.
{"material": "amorphous SiO₂/largely crystalline HfO₂ with an oxide layer of 75% Be and 25% Ti", "family": "dipole layers between amorphous silica and largely crystalline hafnia", "design": {"dopant": "Ti", "codopant": "Be", "share": 75}, "added_cations_1e14_per_cm2": {"Be": 5.44, "Ti": 1.81}, "method": "Learned potentials made this structure. NEP89 quenched the two films, and PET-MAD relaxed them, and then, with every mass set to 25 u, melted the middle of the stack at 5000 K, held it at 3200 K for 4.5 ps, cooled it to 1400 K in 9 ps and then to 100 K, and relaxed it. r²SCAN at 500 eV (PAW, Γ point, dipole correction) then relaxed it for up to 12 steps, towards 0.12 eV/Å. Atoms tagged 0 stayed where the potentials put them, and those tagged 2 moved as one body. The undoped stacks' and crystalline oxides' values were calculated beforehand in the DFT code, with the same PAW files. A threshold shift is the vacuum step of a blank, which is the same stack with a layer of HfO₂, less this stack's.", "check_against_measurements": "This method missed its check: for six elements, differences between mean shifts were 0.32 V off, where 0.25 was allowed and predicting no change gives 0.44. That supports a large change's direction, and not its size. The other quantities are unchecked. No measured shift was compared for Be. Measured with Ti alone, in other stacks: about +0.25 V for 1 nm of its oxide (Maeng et al., Applied Physics Letters 96, 082905, 2010).", "limits": "There is no silicon channel, gate metal or fixed charge, and the layer was put at the interface by hand. The potentials have no explicit long-range electrostatics. PET-MAD's energies favour large dipoles more than r²SCAN's do, so it probably exaggerates differences between layers. The slab's free faces can set its gap. The melt's height is fixed by an assumed volume for each oxide, which the added thickness mostly repeats.", "note": "This is one small glass. Its step scatters from glass to glass by 0.6 to 1.2 V, depending on the layer, so only the mean of many is a prediction. A state's shares are as the DFT code divides it among the atoms, and another division would give other shares.", "zero_of_the_shifts": "The blank only adds HfO₂ to HfO₂, which should shift nothing, yet its vacuum step lies 0.26 ± 0.05 V from that of the stack with no layer, for an unknown cause. So the zero of these shifts is unsure by about that much, and those from the blank were mostly more negative than the measured ones.", "threshold_shift_of_all_cells_V": {"mean": 0.125, "standard_error": 0.074, "cells": 128, "mean_from_the_stack_with_no_layer": 0.389}, "r2SCAN": {"vacuum_step_hafnia_less_silica_eV": -1.403, "slab_gap_eV": 3.49, "highest_filled_state_shares": {"Si": 0.0, "O": 0.92, "Hf": 0.01, "Ti": 0.0, "Be": 0.07}, "lowest_empty_state_shares": {"Si": 0.0, "O": 0.19, "Hf": 0.05, "Ti": 0.74, "Be": 0.02}, "threshold_shift_V": -0.14, "largest_force_left_eV_per_angstrom": 0.075, "dopants": {"Be": {"effective_coordination_number": 3.19, "oxygen_bond_angstrom": 1.576, "share_of_its_oxygens_on_Si": 0.33, "share_of_its_oxygens_on_Hf": 0.6}, "Ti": {"effective_coordination_number": 3.87, "oxygen_bond_angstrom": 1.838, "share_of_its_oxygens_on_Si": 0.12, "share_of_its_oxygens_on_Hf": 0.62}}, "Si_O_Si_bridges": 44, "oxygens_on_one_Si": 9, "O_O_bonds": 0}, "structure_from_the_learned_potentials": {"cell_angstrom": [10.5, 10.5, 28.0], "elements": "Si O Si Si Si O O O O Si O O Si O O O O O Si O O Si O O Si Si O Si O Si O O O O Si O O Si O Si O O O Si Si O Si Si Si O Si O O O Si O O O O O O O O Si O O O O O Si O O Hf O Hf O O O O O O Hf O O O Hf Hf O Hf O O Hf Hf Hf O O Hf O Hf O O Hf Hf Hf O Hf O O O Hf O O Hf Hf Hf O O O O O O Hf O O Hf O O O O O O O O O O Hf O O Hf Hf O O O O Ti O O Be Be Be O O O O Be O Ti O Be O O Be", "tags": "000010011100010000011100110110011101101110000110110000111001101111001000221212122212212122222111211121122122221122122121122111222221111112111111111111111111111111", "positions_angstrom": [[8.664, 9.329, 6.315], [10.185, 8.838, 6.254], [7.684, 6.596, 6.168], [7.259, 2.282, 8.594], [7.553, 8.762, 11.717], [2.057, 10.131, 6.236], [5.978, 1.662, 7.8], [1.35, 3.806, 12.603], [5.417, 5.379, 10.47], [2.863, 2.432, 9.113], [9.453, 3.037, 5.321], [3.985, 9.291, 7.711], [4.941, 5.082, 6.341], [9.828, 10.203, 9.399], [10.035, 4.465, 7.57], [1.264, 8.725, 8.3], [8.048, 9.364, 7.835], [1.68, 3.224, 8.367], [7.469, 8.053, 8.634], [4.164, 10.061, 13.127], [3.666, 7.208, 9.527], [3.363, 3.198, 16.49], [6.226, 5.941, 5.825], [8.746, 0.332, 5.704], [5.361, 4.368, 9.223], [4.136, 6.308, 10.801], [8.416, 2.32, 7.478], [9.068, 0.584, 10.539], [4.261, 3.195, 9.331], [5.539, 1.998, 6.254], [4.389, 0.881, 5.984], [0.993, 6.341, 12.371], [1.682, 10.332, 10.385], [7.855, 1.433, 9.864], [3.386, 0.126, 7.025], [2.327, 2.249, 10.622], [0.641, 4.884, 10.093], [2.026, 5.938, 6.188], [0.346, 8.201, 10.791], [4.272, 8.944, 11.89], [6.841, 3.736, 9.12], [6.88, 1.986, 5.331], [7.811, 8.13, 5.566], [4.512, 8.522, 9.012], [0.859, 4.606, 8.484], [10.27, 1.478, 11.215], [1.37, 1.141, 11.268], [1.22, 8.806, 6.678], [1.434, 5.024, 11.537], [2.998, 5.254, 11.188], [9.922, 4.499, 5.941], [8.8, 5.603, 5.546], [1.813, 5.718, 7.789], [5.887, 7.891, 8.494], [0.996, 7.947, 12.268], [7.728, 2.837, 14.403], [8.501, 10.096, 11.702], [4.932, 5.23, 7.944], [3.539, 5.602, 5.723], [1.926, 0.941, 12.805], [0.351, 10.321, 16.803], [0.9, 5.006, 5.425], [4.36, 9.468, 10.333], [0.657, 9.316, 9.664], [7.737, 8.132, 10.222], [7.692, 7.628, 12.836], [4.967, 3.49, 6.03], [1.839, 7.519, 5.935], [4.573, 7.331, 11.987], [8.409, 1.913, 5.907], [7.998, 6.759, 7.782], [3.024, 1.074, 8.269], [6.241, 5.291, 21.153], [7.353, 3.541, 20.863], [4.054, 4.657, 18.756], [10.074, 0.038, 20.665], [3.704, 6.447, 18.003], [7.683, 1.792, 22.677], [2.747, 1.771, 15.958], [4.874, 1.788, 22.629], [10.073, 3.534, 20.661], [3.577, 0.038, 22.252], [10.396, 3.955, 16.61], [2.104, 0.037, 20.86], [7.354, 0.043, 20.863], [7.15, 7.04, 14.651], [0.989, 1.788, 21.142], [8.645, 9.222, 18.669], [0.991, 8.788, 21.145], [2.432, 8.789, 22.674], [2.432, 1.791, 22.668], [8.829, 3.538, 22.25], [0.991, 5.287, 21.143], [0.346, 3.586, 18.526], [1.228, 5.404, 19.052], [5.834, 10.143, 17.29], [6.242, 8.792, 21.151], [8.523, 5.554, 14.806], [9.087, 2.402, 15.824], [4.791, 3.611, 17.193], [4.825, 0.041, 20.669], [1.608, 7.328, 18.07], [5.07, 8.145, 17.485], [8.828, 0.04, 22.252], [7.685, 5.289, 22.679], [9.145, 5.591, 16.711], [10.126, 1.789, 22.621], [4.875, 5.29, 22.628], [2.103, 7.038, 20.861], [6.238, 1.791, 21.152], [3.862, 1.118, 18.282], [0.171, 2.138, 14.698], [3.577, 7.037, 22.253], [3.575, 3.538, 22.252], [9.786, 0.248, 18.446], [10.072, 7.037, 20.661], [4.875, 8.788, 22.624], [6.299, 8.234, 19.021], [2.432, 5.288, 22.674], [0.197, 8.57, 13.528], [5.748, 8.222, 15.581], [8.831, 7.039, 22.253], [7.685, 8.795, 22.678], [6.356, 1.839, 18.996], [2.412, 0.256, 17.427], [5.082, 2.71, 14.017], [4.824, 7.039, 20.668], [10.127, 5.286, 22.618], [4.824, 3.538, 20.669], [2.104, 3.54, 20.856], [10.127, 8.784, 22.621], [2.432, 3.69, 17.751], [1.044, 8.985, 19.008], [3.219, 8.927, 17.534], [9.121, 2.267, 18.215], [8.238, 7.36, 18.863], [7.459, 6.712, 17.105], [7.353, 7.042, 20.868], [1.901, 2.592, 14.046], [7.334, 3.519, 18.477], [7.686, 3.908, 16.56], [8.309, 8.667, 15.365], [6.068, 5.04, 19.045], [3.224, 4.04, 15.076], [0.595, 9.004, 15.298], [8.893, 4.884, 18.704], [10.021, 7.033, 17.778], [5.659, 10.288, 13.308], [2.606, 10.023, 13.459], [4.846, 4.123, 14.468], [2.107, 9.867, 14.954], [2.474, 8.717, 12.346], [6.004, 5.2, 14.609], [0.996, 1.606, 18.888], [5.359, 0.805, 18.309], [8.356, 0.658, 16.474], [7.114, 9.942, 15.869], [6.51, 0.435, 14.374], [6.395, 2.044, 14.206], [1.26, 7.551, 16.097], [6.077, 9.411, 12.087], [7.327, 4.342, 14.902]]}, "structure_after_r2SCAN": {"cell_angstrom": [10.5, 10.5, 28.0], "elements": "Si O Si Si Si O O O O Si O O Si O O O O O Si O O Si O O Si Si O Si O Si O O O O Si O O Si O Si O O O Si Si O Si Si Si O Si O O O Si O O O O O O O O Si O O O O O Si O O Hf O Hf O O O O O O Hf O O O Hf Hf O Hf O O Hf Hf Hf O O Hf O Hf O O Hf Hf Hf O Hf O O O Hf O O Hf Hf Hf O O O O O O Hf O O Hf O O O O O O O O O O Hf O O Hf Hf O O O O Ti O O Be Be Be O O O O Be O Ti O Be O O Be", "tags": "000010011100010000011100110110011101101110000110110000111001101111001000221212122212212122222111211121122122221122122121122111222221111112111111111111111111111111", "positions_angstrom": [[8.664, 9.329, 6.315], [10.185, 8.838, 6.254], [7.684, 6.596, 6.168], [7.259, 2.282, 8.594], [7.586, 8.78, 11.688], [2.057, 10.131, 6.236], [5.978, 1.662, 7.8], [1.284, 3.849, 12.554], [5.404, 5.374, 10.478], [2.875, 2.44, 9.1], [9.453, 3.037, 5.321], [3.985, 9.291, 7.711], [4.941, 5.082, 6.341], [9.827, 10.223, 9.372], [10.035, 4.465, 7.57], [1.264, 8.725, 8.3], [8.048, 9.364, 7.835], [1.68, 3.224, 8.367], [7.469, 8.053, 8.634], [4.191, 10.187, 12.975], [3.664, 7.218, 9.534], [3.314, 3.367, 16.379], [6.226, 5.941, 5.825], [8.746, 0.332, 5.704], [5.366, 4.371, 9.223], [4.138, 6.32, 10.81], [8.416, 2.32, 7.478], [9.071, 0.603, 10.514], [4.274, 3.192, 9.31], [5.539, 1.998, 6.254], [4.389, 0.881, 5.984], [0.992, 6.403, 12.384], [1.674, 10.374, 10.352], [7.835, 1.426, 9.859], [3.386, 0.126, 7.025], [2.346, 2.284, 10.61], [0.63, 4.927, 10.079], [2.026, 5.938, 6.188], [0.364, 8.229, 10.775], [4.29, 8.975, 11.841], [6.847, 3.742, 9.113], [6.88, 1.986, 5.331], [7.811, 8.13, 5.566], [4.512, 8.522, 9.012], [0.859, 4.606, 8.484], [10.262, 1.529, 11.157], [1.357, 1.189, 11.219], [1.22, 8.806, 6.678], [1.405, 5.088, 11.527], [2.978, 5.297, 11.203], [9.922, 4.499, 5.941], [8.8, 5.603, 5.546], [1.813, 5.718, 7.789], [5.887, 7.891, 8.494], [1.026, 8.007, 12.248], [7.668, 3.004, 14.234], [8.533, 10.114, 11.683], [4.932, 5.23, 7.944], [3.539, 5.602, 5.723], [1.898, 0.989, 12.749], [0.369, 10.511, 16.614], [0.9, 5.006, 5.425], [4.373, 9.502, 10.291], [0.656, 9.343, 9.648], [7.77, 8.131, 10.205], [7.715, 7.656, 12.797], [4.967, 3.49, 6.03], [1.839, 7.519, 5.935], [4.601, 7.364, 11.971], [8.409, 1.913, 5.907], [7.998, 6.759, 7.782], [3.024, 1.074, 8.269], [6.224, 5.546, 20.951], [7.336, 3.796, 20.66], [4.088, 4.881, 18.563], [10.057, 0.293, 20.463], [3.669, 6.663, 17.841], [7.666, 2.047, 22.474], [2.643, 1.937, 15.94], [4.857, 2.043, 22.426], [10.056, 3.789, 20.459], [3.56, 0.293, 22.05], [10.397, 4.124, 16.402], [2.088, 0.292, 20.658], [7.337, 0.298, 20.661], [7.022, 7.161, 14.602], [0.972, 2.043, 20.94], [8.605, 9.392, 18.524], [0.974, 9.043, 20.942], [2.416, 9.044, 22.472], [2.415, 2.046, 22.466], [8.812, 3.793, 22.048], [0.974, 5.542, 20.941], [0.331, 3.822, 18.323], [1.156, 5.651, 18.86], [5.731, 10.394, 17.142], [6.225, 9.047, 20.949], [8.47, 5.699, 14.61], [9.028, 2.554, 15.642], [4.769, 3.813, 17.005], [4.808, 0.296, 20.467], [1.572, 7.561, 17.949], [4.956, 8.402, 17.347], [8.811, 0.295, 22.05], [7.668, 5.544, 22.477], [9.193, 5.787, 16.453], [10.11, 2.044, 22.419], [4.858, 5.544, 22.425], [2.086, 7.293, 20.659], [6.222, 2.046, 20.95], [3.868, 1.451, 18.203], [0.12, 2.198, 14.576], [3.56, 7.292, 22.051], [3.558, 3.793, 22.05], [9.74, 0.393, 18.238], [10.055, 7.292, 20.459], [4.858, 9.043, 22.422], [6.279, 8.415, 18.791], [2.415, 5.543, 22.471], [0.241, 8.698, 13.48], [5.593, 8.385, 15.457], [8.814, 7.293, 22.05], [7.668, 9.049, 22.476], [6.36, 2.086, 18.81], [2.347, 0.536, 17.574], [4.996, 2.853, 13.836], [4.807, 7.294, 20.466], [10.11, 5.541, 22.416], [4.807, 3.793, 20.467], [2.087, 3.795, 20.654], [10.11, 9.038, 22.418], [2.419, 3.919, 17.638], [0.935, 9.291, 18.823], [3.144, 9.19, 17.609], [9.118, 2.488, 18.053], [8.194, 7.517, 18.622], [7.474, 6.862, 16.837], [7.336, 7.297, 20.666], [1.874, 2.646, 13.983], [7.372, 3.744, 18.29], [7.69, 4.097, 16.377], [8.119, 8.876, 15.201], [6.09, 5.287, 18.84], [3.158, 4.167, 14.95], [0.771, 9.199, 15.199], [8.905, 5.151, 18.48], [10.001, 7.294, 17.503], [5.68, 10.425, 13.141], [2.658, 10.133, 13.324], [4.772, 4.252, 14.334], [2.265, 9.996, 14.822], [2.516, 8.757, 12.291], [5.928, 5.317, 14.504], [0.982, 1.812, 18.714], [5.346, 1.071, 18.146], [8.317, 0.832, 16.36], [7.024, 10.162, 15.717], [6.474, 0.639, 14.199], [6.329, 2.228, 14.02], [1.425, 7.719, 15.985], [6.107, 9.436, 12.02], [7.291, 4.506, 14.729]]}, "run_times": ["melt and quench of 2 cells with the learned potential PET-MAD, 64 runs (162 atoms): 3,351 to 7,059 s each on 4 vCPUs (AMD EPYC).", "r²SCAN relaxation, 128 runs (162 atoms): 124 to 1,234 s each on 16 vCPUs (AMD EPYC, Intel Xeon).", "HSE06 single point, 4 runs (162 atoms): 381 to 1,154 s each on 16 vCPUs (AMD EPYC, Intel Xeon)."]}